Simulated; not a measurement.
{"formula": "PdCl2", "space_group": "Pnnm", "property": "electric field gradients and quadrupole couplings", "method": {"name": "r²SCAN+rVV10", "program": "dft", "known_error": "In our tests on 74 crystals, 83 quadrupole couplings of various elements lay typically 10% from the measured ones, and within 25% four times in five, though small ones can be far off."}, "notes": ["The gradients are for atoms at rest. Vzz is the tensor's principal value of largest size. A coupling is the size of eQVzz/h, for the isotope's tabulated quadrupole moment Q (Stone, IAEA, INDC(NDS)-0833, 2021).", "The remaining notes are on the crystal's structure and ground state.", "A real form can lie above another if it is made at high pressure or temperature. DFT can also misrank two forms, as r²SCAN puts rutile above anatase, and hcp Co above bcc."], "caution": "The crystal's structure or ground state is in some doubt; see the notes after the results.", "structure": {"cell": {"a": 3.675, "b": 10.851, "c": 3.374}, "sites": [["Pd", "2a", 0, 0, 0], ["Cl", "4g", 0.3325, 0.3654, 0]], "relaxed_in": "r²SCAN+rVV10", "starting_structure": "a measured one from the Crystallography Open Database"}, "values": {"sites": {"Pd": {"Vzz_1e21_V_per_m2": null}, "Cl": {"Vzz_1e21_V_per_m2": -19.2, "asymmetry": 0.24, "Vzz_axis": "at 90° to its shortest bond (to Pd)", "isotope": "35Cl", "quadrupole_coupling_size_MHz": 37.9, "highest_NQR_line_MHz": 19.1}}}, "ground_state": {"method": "r²SCAN+rVV10", "program": "dft", "energy_above_hull_meV_per_atom": 36, "magnetic_order": "none"}, "notes_on_the_results": {"notes": ["In 10²¹ V/m², Vzz comes out as −23.4 (asymmetry 0.08) at Pd. That isn't given as a value, since it's what is left of large parts that cancel, on which our codes have disagreed.", "By Löwdin's projections, Cl's p orbital along the axis of Vzz holds 1.97 electrons, and the two across it 1.67 each on average. These counts move charge from anions to cations, so they compare only between sites with like neighbours, and to about 0.03 electron. In our tests such counts followed large changes of a gradient, but not always those of about 10%.", "The remaining notes are on the crystal's structure and ground state.", "The crystal lies 36 meV per atom above another structure of this formula, one from the Materials Project in space group P2_1/c.", "In our tests on compounds of Rh, Ir, Pd, Pt or Au with oxygen or a halogen, so narrow a gap in r²SCAN+rVV10 was typically 45 to 65% narrower than HSE06's, which may itself be too wide."]}, "run_times": {"this_property": ["r²SCAN+rVV10 single point with electric field gradients (6 atoms, 300 k-points): 13 s on 4 vCPUs (Intel Xeon).", "r²SCAN+rVV10 single point (6 atoms, 300 k-points): 16 s on 4 vCPUs (Intel Xeon).", "Together these used 1.9 vCPU-minutes."]}}